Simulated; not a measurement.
{"formula": "Pd4Cu3Ag", "space_group": "P4/mmm", "property": "relaxed structure and formation energy", "method": {"name": "r²SCAN", "program": "dft", "known_error": "On alloys and other crystals with few anions or none in our tests, it missed measured formation enthalpies by 0.05 eV per atom and volumes by 1.5% on average. Its competing phases and elements may have used any of our builds. Put on one zero, their energies agreed within 0.13 meV per atom in nine of ten, but about one magnetic run in fifty ended in another state."}, "notes": ["DFT took every step of the relaxation. No distortion of lower symmetry was looked for, except any that an order of spins or orbitals brings, so the crystal may be unstable against one.", "The hull is built from a list of measured and predicted phases of these elements, in the same method. Most of those were relaxed by a learned potential and then loosely by DFT, which in a few left the potential's cell as it was.", "In our tests the cohesive energies of 22 transition metals missed by 0.4 eV per atom on average, and a compound carries its elements' errors in proportion.", "The states at the Fermi level are averaged over about 0.1 eV.", "A label such as Cu1 counts that element's sites, in the structure's order.", "The formation energy is relative to fcc Pd (ferromagnetic in r²SCAN, unlike the real metal; the moments lower that metal by about 10 meV per Pd atom), fcc Cu and fcc Ag.", "Our list of phases has no other structure of this formula, so none was compared."], "caution": "Some of these results are doubtful; see the notes after them.", "structure": {"cell": {"a": 4.209, "c": 6.327}, "sites": [["Pd", "4i", 0, 0.5, 0.2347], ["Cu", "1a", 0, 0, 0], ["Cu", "1b", 0, 0, 0.5], ["Cu", "1c", 0.5, 0.5, 0], ["Ag", "1d", 0.5, 0.5, 0.5]], "relaxed_in": "r²SCAN", "before_relaxation": {"source": "a calculated one from the Alexandria database", "space_group": "Pmma", "cell": {"a": 8.925, "b": 5.649, "c": 4.618}, "sites": [["Pd", "4g", 0, 0.2415, 0], ["Pd", "4k", 0.25, 0.2424, 0.3661], ["Cu", "2c", 0, 0, 0.5], ["Cu", "2e", 0.25, 0, 0.8589], ["Cu", "2f", 0.25, 0.5, 0.8712], ["Ag", "2d", 0, 0.5, 0.5]]}}, "values": {"formation_energy_eV_per_atom": -0.07, "energy_above_hull_meV_per_atom": 41, "cohesive_energy_eV_per_atom": 3.94, "band_gap_eV": 0.0, "states_at_fermi_level_per_eV_per_atom": 0.38, "unenhanced_sommerfeld_coefficient_mJ_per_K2_per_mol_of_atoms": 0.91, "density_g_per_cm3": 10.73, "volume_Å3_per_atom": 14.01, "magnetic_order": "none", "dimensions_of_bonding": 3, "is_polar": false, "nearest_neighbours_Å": {"Pd–Cu": 2.58, "Pd–Ag": 2.69}, "neighbours": {"Pd": "6 Cu (4 at 2.58 and 2 at 2.69 Å), 2 Ag at 2.69 Å and 5 Pd (1 at 2.97 and 4 at 2.98 Å)", "Cu1": "8 Pd at 2.58 Å and 4 Cu at 2.98 Å", "Cu2": "8 Pd at 2.69 Å and 4 Ag at 2.98 Å", "Cu3": "8 Pd at 2.58 Å and 4 Cu at 2.98 Å", "Ag": "8 Pd at 2.69 Å and 4 Cu at 2.98 Å"}, "lowest_mixture_of_other_formulas": [{"formula": "PdCu", "space_group": "Pm-3m", "share_of_atoms": 0.75, "formation_energy_eV_per_atom": -0.124, "structure_is_from": "the Materials Project"}, {"formula": "PdAg", "space_group": "R-3m", "share_of_atoms": 0.25, "formation_energy_eV_per_atom": -0.076, "structure_is_from": "the Materials Project"}], "energy_above_that_mixture_meV_per_atom": 41, "lower_form_from_a_second_start": {"space_group": "P4/mmm", "cell": {"a": 3.898, "c": 7.361}, "sites": [["Pd", "4i", 0, 0.5, 0.2363], ["Cu", "1a", 0, 0, 0], ["Cu", "1b", 0, 0, 0.5], ["Cu", "1c", 0.5, 0.5, 0], ["Ag", "1d", 0.5, 0.5, 0.5]]}}, "notes_on_the_results": {"notes": ["The crystal's relaxation began in space group Pmma with 16 atoms in the primitive cell, and ended within 0.03 Å of the higher symmetry of space group P4/mmm.", "Started from a learned potential's guess instead, DFT relaxes the crystal into another form, with space group P4/mmm and 13.98 Å³ per atom, which is 4 meV per atom lower.", "Neighbours in that form: Pd has 6 Cu (4 at 2.61 and 2 at 2.75 Å), 2 Ag at 2.75 Å and 4 Pd at 2.76 Å [cuboctahedron]. Cu1 has 8 Pd at 2.61 Å and 4 Cu at 2.76 Å [cuboctahedron]. Cu2 has 8 Pd at 2.75 Å and 4 Ag at 2.76 Å [cuboctahedron]. Cu3 has 8 Pd at 2.61 Å and 4 Cu at 2.76 Å [cuboctahedron]. Ag has 8 Pd at 2.75 Å and 4 Cu at 2.76 Å [cuboctahedron]. The shortest Ag–Ag distance is 3.90 Å.", "The other values and the later notes are of the crystal, and not of that form.", "No lower state came from starting with parallel spins."]}, "run_times": {"relaxation_and_ground_state": ["The learned potential PET-MAD, first guess at the structure, which DFT may not use (16 atoms): 11 s on 4 vCPUs (AMD EPYC).", "r²SCAN single point, 9 runs: from 13 s (8 atoms, 294 k-points, light settings) to 46 s (16 atoms, 48 k-points, spin-polarised) on 4 vCPUs (Intel Xeon), summing to 4.2 min.", "r²SCAN single point, 6 runs (16 atoms): from 8 s (160 k-points, spin-polarised, light settings) to 18 s (400 k-points) on 16 vCPUs, summing to 76 s.", "r²SCAN relaxation, 6 runs (16 atoms): from 13 s (80 k-points, 3 steps) to 52 s (400 k-points, 7 steps) on 16 vCPUs, summing to 2.9 min.", "r²SCAN relaxation (8 atoms, 384 k-points, 6 steps): 28 s on 4 vCPUs (Intel Xeon).", "r²SCAN single point with band energies (8 atoms, 392 k-points, bands at 186 k-points): 36 s on 4 vCPUs (Intel Xeon).", "Together these used 88 vCPU-minutes."]}}